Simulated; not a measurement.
{"formula": "CaSn2O3", "space_group": "Pnma", "property": "Seebeck coefficient against doping and temperature", "of": {"carriers": "holes"}, "method": {"name": "Boltzmann equation at a constant relaxation time, on HSE06's bands with spin–orbit coupling, as our own script fitted them to its levels and r²SCAN's", "program": "The DFT code and BoltzTraP2 26.3.1", "known_error": "In our only tests with gaps over 1 eV in r²SCAN, on three oxides and TiCoSb, whose gaps reach 2.2 eV, it fell short of all 14 measured coefficients, typically by a third. Our checks add no k-points between the lines that a note describes, so a value can occasionally be off by several times what they show, above all where many bands cross near an edge, as in a supercell."}, "notes": ["Each mass is that of one parabolic band with as many holes and the same conductivity or Seebeck coefficient.", "The values without an axis are for grains of all orientations side by side.", "While one sign of carrier conducts, the coefficient depends on how the relaxation time changes with energy, and not on its length. The second set of values has scattering in proportion to the density of states, which in doped crystals missed measurements by more, nearly always falling short, and sometimes had the wrong sign.", "The highest power factor is sought among the dopings of 10¹⁷ to 10²¹ per cm³ that give the coefficient the carriers' own sign, and leave the Fermi level within 0.5 eV of the gap.", "Doping only moves the Fermi level in the static crystal's bands, which is crude at 10²¹ per cm³. Phonon drag and polarons are left out, and whether the crystal can be so doped or so heated isn't calculated.", "The remaining notes are on the crystal's structure and ground state.", "The gap in r²SCAN+rVV10 is typically 20 to 30% too narrow, by our tests."], "structure": {"cell": {"a": 5.722, "b": 13.943, "c": 5.387}, "sites": [["Ca", "4c", 0.2269, 0.25, 0.0368], ["Sn", "8d", 0.2339, 0.6029, 0.0032], ["O", "4c", 0.3175, 0.25, 0.6193], ["O", "8d", 0.0074, 0.6429, 0.7196]], "relaxed_in": "r²SCAN+rVV10", "starting_structure": "a calculated one from the Open Quantum Materials Database"}, "values": {"net_doping_per_cm3": [1e+18, 1e+19, 1e+20, 1e+21], "seebeck_coefficient_microvolt_per_K": {"300 K": [608, 410, 217, 62], "600 K": [687, 489, 292, 112], "900 K": [730, 532, 334, 145]}, "seebeck_coefficient_with_scattering_by_density_of_states_microvolt_per_K": {"300 K": [571, 374, 183, 45], "600 K": [656, 458, 262, 91], "900 K": [703, 505, 308, 125]}, "seebeck_coefficient_by_axis_microvolt_per_K": {"a": {"300 K": [648, 450, 253, 84], "600 K": [727, 528, 331, 142], "900 K": [767, 568, 370, 173]}, "b": {"300 K": [605, 407, 214, 55], "600 K": [679, 480, 284, 101], "900 K": [719, 520, 323, 132]}, "c": {"300 K": [588, 390, 197, 75], "600 K": [685, 487, 293, 130], "900 K": [742, 544, 347, 164]}}, "conductivity_over_relaxation_time_1e18_per_ohm_m_s": {"300 K": [0.025, 0.25, 2.5, 20], "600 K": [0.022, 0.22, 2.2, 19], "900 K": [0.02, 0.2, 2.0, 18]}, "conductivity_over_relaxation_time_by_axis_1e18_per_ohm_m_s": {"a": {"300 K": [0.0086, 0.087, 0.91, 11], "600 K": [0.01, 0.1, 1.0, 12], "900 K": [0.011, 0.11, 1.1, 12]}, "b": {"300 K": [0.058, 0.58, 5.6, 43], "600 K": [0.049, 0.48, 4.8, 40], "900 K": [0.042, 0.42, 4.1, 36]}, "c": {"300 K": [0.0095, 0.094, 0.87, 6.2], "600 K": [0.0074, 0.074, 0.72, 6.5], "900 K": [0.0069, 0.069, 0.69, 6.6]}}, "fermi_level_below_the_valence_band_top_eV": {"300 K": [-0.12, -0.06, 0.0, 0.13], "600 K": [-0.3, -0.18, -0.06, 0.12], "900 K": [-0.49, -0.31, -0.13, 0.09]}, "conductivity_mass_in_electron_masses": {"300 K": [1.1, 1.1, 1.1, 1.4], "600 K": [1.3, 1.3, 1.3, 1.5], "900 K": [1.4, 1.4, 1.4, 1.5]}, "seebeck_mass_in_electron_masses": {"300 K": [2.4, 2.4, 2.4, 2.1], "600 K": [2.2, 2.2, 2.2, 2.1], "900 K": [2.1, 2.1, 2.1, 1.9]}, "highest_power_factor_over_relaxation_time_1e10_W_per_m_K2_s": {"300 K": 13, "600 K": 27, "900 K": 39}, "doping_at_that_power_factor_per_cm3": {"300 K": 2e+20, "600 K": 5e+20, "900 K": 7e+20}, "seebeck_coefficient_at_that_power_factor_microvolt_per_K": {"300 K": 157, "600 K": 162, "900 K": 169}, "gap_of_these_bands_eV": 2.1}, "ground_state": {"method": "r²SCAN+rVV10", "program": "dft", "energy_above_hull_meV_per_atom": 114, "magnetic_order": "none"}, "notes_on_the_results": {"notes": ["The bands are r²SCAN's, corrected by a fit to HSE06's own levels at 36 k-points. Near the edges the fit misses a point that is left out of it by about 1 meV, on average.", "The bands have a gap of 2.10 eV, against a gap of 1.71 eV in r²SCAN with spin–orbit coupling.", "The sums count the calculated bands' states within 1.2 eV of the band edges, with BoltzTraP2's limit on the Fermi function's argument (fd._FD_XMAX) set to 60. For the second set, our script finds the mean squared velocity at each energy in bins of 0.005 meV, on up to eight randomly shifted k-meshes.", "BoltzTraP2 interpolated the bands from 1,053 k-points that symmetry leaves distinct, and misses further points near the edges by about 1 meV. The crystal's lattice planes lie up to 13.9 Å apart, so each k-point near a band edge was put on a line of 16 across the zone, at right angles to those planes. As a check, the sums were repeated with lines of half as many, and with a Fourier series that is smoother from one line to the next, each time with other random shifts. That changes the given tables of Seebeck coefficients and conductivities by 2% or less, with a coefficient's size taken as at least 86 μV/K and at most 500."]}, "run_times": {"this_property": ["r²SCAN single point (24 atoms, 24 k-points): 25 s on 4 vCPUs (AMD EPYC).", "r²SCAN single point (24 atoms, 100 k-points): 12 s on 16 vCPUs (AMD EPYC).", "r²SCAN single point with band energies (24 atoms, 24 k-points, bands at 61 k-points): 16 s on 16 vCPUs (AMD EPYC).", "r²SCAN single point with band energies, 2 runs (24 atoms, 24 k-points): 28 s (bands at 8 k-points) and 33 s (bands at 13 k-points) on 4 vCPUs (AMD EPYC).", "r²SCAN+SOC single point with band energies, 7 runs (24 atoms, 24 k-points): from 20 s (bands at 6 k-points) to 85 s (bands at 67 k-points) on 16 vCPUs (AMD EPYC), summing to 6.7 min.", "Gaussian-process model of a hybrid's correction to the bands, 3 runs: 1 to 2 s each on 4 vCPUs (AMD EPYC), summing to 4 s.", "HSE06+SOC single point with band energies, 5 runs (24 atoms, 12 k-points, bands at 6 k-points, light settings): 75 s to 1.8 min each on 32 vCPUs, summing to 7.4 min.", "r²SCAN+SOC single point with band energies, 12 runs (24 atoms, 24 k-points, bands at 66 k-points): 57 s to 5.4 min each on 16 vCPUs (Intel Xeon), summing to 29 min.", "BoltzTraP2, band interpolation and Boltzmann transport, 3 runs (24 atoms, 10 bands): from 10 s (549 irreducible k-points) to 22 s (1,053 irreducible k-points) on 4 vCPUs (AMD EPYC), summing to 51 s.", "Together these used 14 vCPU-hours."]}}